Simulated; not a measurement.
{"formula": "La6RuSe5", "space_group": "C2/m", "property": "Mössbauer parameters", "of": {"nucleus": "99Ru"}, "method": {"name": "r²SCAN+rVV10", "program": "dft", "known_error": "In our tests its isomer shifts missed 11 measured ones by 0.06 mm/s on average, of a range of 1.9."}, "notes": ["The parameters are for atoms at rest. Velocities are for the γ ray of 89.4 keV. The coupling is eQVzz, for the excited level's tabulated quadrupole moment Q of +231 mb (Stone, IAEA, INDC(NDS)-0833, 2021).", "The hyperfine field rests on the calculated magnetic order, leaves out its orbital and dipolar parts, which can be as large, and isn't given as a value. In our tests on two oxides, with parallel spins, it was 0.9 and 2.9 times the measured one.", "The isomer shift is against Ru metal, from the density at the nucleus by a straight line that is fitted to the measured shifts of 11 sites. Four of those are complex ions, which we calculated in salts of our own choice. We haven't compared this nucleus's calculated couplings with measured ones.", "The gradients are those of the magnetic state, whose order, uneven filling of the orbitals or slight distortion can give a site a gradient or an asymmetry that the structure's symmetry forbids."], "caution": "Some of these results are doubtful; see the notes after them.", "structure": {"cell": {"a": 7.495, "b": 12.927, "c": 7.444, "beta": 109.55}, "sites": [["La", "4i", 0.233, 0, 0.7601], ["La", "8j", 0.235, 0.1566, 0.2366], ["Ru", "2a", 0, 0, 0], ["Se", "2d", 0, 0.5, 0.5], ["Se", "4g", 0, 0.3343, 0], ["Se", "4h", 0, 0.1749, 0.5]], "relaxed_in": "r²SCAN+rVV10", "starting_structure": "a calculated one from the Alexandria database"}, "values": {"sites": {"Ru": {"isomer_shift_mm_per_s": 0.53, "quadrupole_coupling_mm_per_s": 0.06, "contact_hyperfine_field_T": null}}}, "ground_state": {"method": "r²SCAN+rVV10", "program": "dft", "energy_above_hull_meV_per_atom": 10, "magnetic_order": "ferromagnetic", "kind_of_order_is_decided_in_this_method": false}, "notes_on_the_results": {"notes": ["At Ru, a coarser mesh of k-points changes the quadrupole coupling by 0.02 mm/s.", "So its gradient, in 10²¹ V/m², isn't given as a value: Vzz = +0.73 at 49° to its shortest bond (to La) and η = 0.04.", "At Ru the calculation gives a contact hyperfine field of −7.1 T, counted as positive along the crystal's net spin moment.", "By Löwdin's projections, Ru's d orbitals hold 7.50 electrons, and dxy + dx²−y² − (dxz + dyz)/2 − dz² is −0.02, with z along the axis of Vzz. These counts move charge from anions to cations, so they compare only between sites with like neighbours, and to about 0.03 electron. A positive imbalance makes Vzz more positive, but uneven p orbitals, which aren't counted, often outweigh it.", "The remaining notes are on the crystal's structure and ground state.", "The magnetic order is undecided, since the lowest states are too close to rank with confidence. DFT often gives a metal weak moments that the real one lacks, so this one's may not be real."]}, "run_times": {"this_property": ["r²SCAN+rVV10 single point with electric field gradients, 2 runs (12 atoms, spin-polarised): 80 s (288 k-points) and 2.1 min (576 k-points) on 16 vCPUs (AMD EPYC).", "r²SCAN+rVV10 single point (12 atoms, 288 k-points, spin-polarised): 2.0 min on 16 vCPUs (AMD EPYC).", "Together these used 87 vCPU-minutes."]}}